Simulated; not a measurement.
{"formula": "Ca2NbWO6", "space_group": "P2_1/c", "property": "electronic permittivity and Born charges", "method": {"name": "HSE06 perturbation theory, with the ions held, on the structure from r²SCAN+U (U = 3 eV on W), in its magnetic order", "program": "dft", "known_error": "In our tests of HSE06 on 15 magnetic insulators, beside four in which it gave no value or didn't finish, the electronic permittivity was typically 6% from the measured one, and no crystal's mean error was much over 10%, except in two compounds of Eu, whose values were 20 and 51% too high, but no tested crystal had a moment on a 4d or 5d metal."}, "notes": ["The indices and the reflectance, at normal incidence, hold well below the gap and above the vibrations, and the polarisability is by Clausius and Mossotti's relation. A single permittivity is a mean over directions, and the single index and the reflectance follow from the mean electronic permittivity. The principal indices are listed lowest first, and the birefringence is their spread.", "Tensors have x along a and y in the plane of a and b, and a Born tensor is that of the atom at its site's listed position, with a row for each direction of the field. An element's sites are numbered in the structure's order.", "The structure's stability wasn't tested in HSE06.", "The values leave out spin–orbit coupling.", "The remaining notes are on the crystal's structure and ground state.", "The gap in r²SCAN+U may be too narrow, but a U on Mo or W can also open a gap in a crystal that is really a metal.", "The magnetic orders were compared without spin–orbit coupling, which is strong on W, and can change which is lowest.", "r²SCAN+U can choose the wrong magnetic order, or give one to a crystal that really has none."], "caution": "Some of these results are doubtful; see the notes after them.", "structure": {"cell": {"a": 5.48, "b": 5.682, "c": 9.602, "beta": 125.04}, "sites": [["Ca", "4e", 0.2401, 0.0526, 0.7523], ["Nb", "2a", 0, 0, 0], ["W", "2d", 0.5, 0, 0.5], ["O", "4e", 0.1364, 0.2109, 0.4452], ["O", "4e", 0.2485, 0.6935, 0.4538], ["O", "4e", 0.3403, 0.0368, 0.243]], "relaxed_in": "r²SCAN+U (U = 3 eV on W)", "starting_structure": "a guess, made by putting other elements into a known structure and scaling its cell"}, "values": {"electronic_permittivity": 7.29, "refractive_index": 2.7, "principal_refractive_indices": [2.67, 2.702, 2.729], "birefringence": 0.059, "reflectance_below_the_gap": 0.211, "electronic_polarisability_Å3_per_formula_unit": 19.8, "electronic_permittivity_tensor": [[7.19, 0, -0.08], [0, 7.45, 0], [-0.08, 0, 7.24]], "born_charges_e": [{"site": "Ca", "mean": 2.54, "tensor": [[2.58, 0.1, -0.05], [0.22, 2.54, 0.12], [0.03, -0.03, 2.5]]}, {"site": "Nb", "mean": 8.35, "tensor": [[8.37, 1.09, -1.87], [-1.26, 8.5, 0.02], [1.53, 0.69, 8.17]]}, {"site": "W", "mean": 2.45, "tensor": [[2.38, -0.31, -0.56], [0.31, 2.43, -0.12], [0.44, 0.17, 2.55]]}, {"site": "O1", "mean": -2.65, "tensor": [[-2.71, 1.9, 0.62], [1.28, -3.66, -0.75], [-0.04, -0.24, -1.58]]}, {"site": "O2", "mean": -2.64, "tensor": [[-3.49, -1.13, 0.68], [-1.92, -2.86, 0.47], [-0.02, -0.05, -1.57]]}, {"site": "O3", "mean": -2.65, "tensor": [[-1.75, 0.01, -0.04], [0.14, -1.49, -0.17], [-0.96, -0.47, -4.71]]}]}, "ground_state": {"method": "r²SCAN+U", "program": "dft", "energy_above_hull_meV_per_atom": 63, "magnetic_order": "antiferromagnetic"}, "notes_on_the_results": {"notes": ["Those differ slightly, which adds to the error of any difference between the runs, and can by itself fail a check.", "The field's k-mesh was a little too coarse. So HSE06's response is corrected by half of the change that PBEsol+U shows from that mesh to a converged one, since HSE06's electronic permittivity changed by about that share in our tests. Uncorrected, the mean electronic permittivity is 7.27.", "Where the gap without exact exchange is narrow or closed, as it is here, HSE06's electronic permittivity can be far off.", "The remaining notes are on the crystal's structure and ground state.", "The lowest calculated mixture of competing phases rests on the fitted energy of W, with which that metal's compounds are usually off by 0.1 eV for each of its atoms, and seldom by over 0.3. Alloys and other metal-rich compounds of W are left out in r²SCAN+U, and one of them might lower the mixture.", "In rougher runs, whose k-points may differ, another magnetic order lies only 0.1 meV per W above the one that is given, and has a gap in r²SCAN+U that is about 0.4 eV wider.", "A non-collinear magnetic order, of which none was calculated, is likely to be lower."]}, "run_times": {"this_property": ["HSE06 single point (20 atoms, 24 k-points, spin-polarised): 36 s on 16 vCPUs (AMD EPYC).", "HSE06 DFPT permittivity and Born charges with their ground state (20 atoms, 24 k-points, spin-polarised): 19 min on 32 vCPUs (AMD EPYC).", "PBEsol+U single point (20 atoms, 36 k-points, spin-polarised): 15 s on 4 vCPUs (AMD EPYC).", "PBEsol+U single point (20 atoms, 150 k-points, spin-polarised): 16 s on 16 vCPUs (AMD EPYC).", "PBEsol+U single point with band energies, 2 runs (20 atoms, 150 k-points, spin-polarised): 28 s (bands at 68 k-points) and 48 s (bands at 146 k-points) on 16 vCPUs (AMD EPYC).", "PBEsol+U DFPT permittivity and Born charges with their ground state (20 atoms, 24 k-points, spin-polarised): 65 s on 16 vCPUs (AMD EPYC).", "PBEsol+U DFPT permittivity and Born charges with their ground state (20 atoms, 75 k-points, further k-points of its own for the field's response, spin-polarised): 2.0 min on 16 vCPUs (AMD EPYC).", "Together these used 11 vCPU-hours."]}}